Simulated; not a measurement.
{"formula": "ScAlN2", "space_group": "Pmc2_1", "property": "point defect", "of": {"defect": "Sc vacancy"}, "method": {"name": "HSE06 supercell at one k-point, with the atoms held where r²SCAN left them after a search in PBEsol, and corrected for its size", "program": "VASP 6.6.1, with our DFT code for the band gap and the permittivities, and pydefect 0.10.1 for the correction", "known_error": "This sort of defect wasn't checked systematically, but donors' levels deeper than 0.1 eV were 0.3 eV from measured ones on average, and anion vacancies' 0.5 eV."}, "notes": ["Charges from +3 to −3 were calculated, in a supercell of 64 atoms whose images lie 9.9 Å apart. There, at one mean-value k-point, away from Γ, VASP relaxed 47 defect structures with PBEsol, and then, with r²SCAN, the best at each charge that the defect held. A relaxation stops, often at its first step in the second functional, once it is predicted to gain under 4 meV more in the first or 8 meV in the second, and that gain is counted. One that runs out of steps may have up to 50 meV left. The size correction (after Kumagai and Oba) uses a static permittivity of 9.8 to 15.4 by axis.", "At a charge of −1 or above, the vacancy's holes can bond the anions around it in many ways. So further starting structures brought those anions together, or moved one towards the empty site. The most promising new structures, if any, were also relaxed in r²SCAN, and count where it finds them clearly lower. A still lower one isn't ruled out.", "Only the nearest neighbours are listed, so longer bonds may be left out.", "The remaining notes are on the crystal's structure and ground state.", "The gap in r²SCAN is typically 20 to 30% too narrow, by our tests."], "caution": "Some of these results are doubtful; see the notes after them.", "values": {"host_band_gap_eV": 4.22, "stable_charges": null, "transition_levels": [{"charges": "+3/+2", "above_valence_band_eV": null, "below_conduction_band_eV": null}, {"charges": "+2/-2", "above_valence_band_eV": null, "below_conduction_band_eV": null}, {"charges": "-2/-3", "above_valence_band_eV": 2.07, "below_conduction_band_eV": 2.16}]}, "structure": {"cell": {"a": 3.323, "b": 5.904, "c": 4.952}, "sites": [["Sc", "2a", 0, 0.1755, 0], ["Al", "2b", 0.5, 0.3403, 0.4814], ["N", "2a", 0, 0.1831, 0.5643], ["N", "2b", 0.5, 0.3594, 0.1015]], "relaxed_in": "r²SCAN", "starting_structure": "an ordered model of a disordered alloy, made by putting other elements into a structure from the Materials Project or the Crystallography Open Database and relaxing it with the learned potential PET-OMat"}, "ground_state": {"method": "r²SCAN", "program": "our DFT code", "energy_above_hull_meV_per_atom": 197, "magnetic_order": "none"}, "notes_on_the_results": {"notes": ["VASP then ran HSE06 on eight of the defect's structures and on the perfect cell, with the atoms held. Those are the states that were stable in r²SCAN or might become so, and the hybrid hasn't tested any other charge. The valence-band top is the perfect cell's highest level, moved by r²SCAN's step from its k-point to the true top, and the gap of 4.2 eV is HSE06's by our DFT code.", "The study in r²SCAN has these doubts. The closed shell at a charge of +1 came out unstable beside a stable open one, from whose structure it wasn't started. So a lower form or spin of it may have been missed, and its energy and levels aren't settled. With the Fermi level at the valence-band top, Al on Sc's site and a distant vacancy of Al together cost 0.6 eV less, so there this vacancy may turn into such a pair. The hybrid ran only on its structures, so a level beside a charge of +1 isn't settled here either.", "A hybrid can put a charge's structures and spins in another order than r²SCAN does, and tends to favour bonds between anions. So any other one that r²SCAN had relaxed was to be repeated too, if by r²SCAN's differences of energy it would come within 0.2 eV of being stable in HSE06, or within 0.8 eV where it has more such bonds than r²SCAN's choice. That added three runs, at a charge of +3, +2 and 0. For the charge of +3, a state with one more such bond lies 0.24 eV below the first one that HSE06 ran, and takes its place. r²SCAN had put it about as low as its own choice. For the charge of 0, a state with one more such bond and one unpaired electron lies 0.13 eV below the first one that HSE06 ran, and takes its place. r²SCAN had put it 0.23 eV above its own choice.", "The level (−2/−3) lies 2.07 eV above the valence-band top and 2.16 eV below the conduction-band bottom.", "At a charge of −3, its 4 nearest N (at first 2.05 to 2.16 Å away) move by 0.1 to 0.3 Å outwards. At a charge of −2, with one unpaired electron and 76% of the atoms' spin on one N, its 4 nearest N (at first 2.05 to 2.16 Å away) move by up to 0.3 Å outwards. At a charge of +2, with one unpaired electron and 59% of the atoms' spin on one N, one N atom nearby moves 1.5 Å towards the site, and then has 1 N at 1.18 Å. At a charge of +3, one N atom nearby moves 2.0 Å, into the empty site, and then has 2 N at 1.32 to 1.36 Å.", "At a charge of +1, HSE06 leaves a force of 2.0 eV/Å, net of any in the perfect cell, on an atom of a localised state that misses being stable by 0.25 eV, so that state might gain up to some tenths of an eV by relaxing.", "HSE06 often makes so wide a gap too narrow, by a few tenths of an eV or, in the widest, by over 2 eV, so levels may lie further from one edge or both than is given, and one just inside the true gap may be missed.", "Separate calculations, on this crystal or similar ones, suggest that, at a charge of +3, +2, +1, 0, −1, −2 or −3, the vacancy may have a lower structure than this search found. So the values that this is estimated to change most aren't given, and others may be off by some tenths of an eV. The other values and notes are for the structures that were found, which may persist behind a barrier that wasn't calculated.", "The remaining notes are on the crystal's structure and ground state.", "Another structure of this formula, one from the Materials Project in space group Pna2_1, lies 20 meV per atom below the crystal."]}, "run_times": {"this_property": ["Our DFT code, r²SCAN single point (8 atoms, 90 k-points): 6 s on 4 vCPUs (Intel Xeon).", "Our DFT code, HSE06 single point with band energies (8 atoms, 64 k-points, bands at 2 k-points): 16 s on 16 vCPUs (AMD EPYC).", "Our DFT code, r²SCAN single point with band energies (8 atoms, 250 k-points, bands at 4 k-points): 10 s on 4 vCPUs (Intel Xeon).", "Our DFT code, r²SCAN DFPT Γ-point phonons, permittivity and Born charges with their ground state (8 atoms, 90 k-points, further k-points of its own for the field's response): 10 s on 16 vCPUs (AMD EPYC).", "pydefect, finite-size charge corrections, 71 runs: 2 to 4 s each on 4 vCPUs, summing to 2.6 min.", "Its runs, timed or not, include those on the perfect crystal, and the semilocal search for the defect's structures."]}}